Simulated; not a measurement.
{"formula": "C11H9ClO4", "space_group": "P2_1", "property": "orbital make-up of the electronic states", "method": {"name": "r²SCAN+rVV10, with Löwdin's projections of the states", "program": "our DFT code", "known_error": "In our tests on 61 crystals, our DFT code and VASP agreed within 0.05 eV on a centre and 1 point on a share nine times in ten, but another choice of orbitals often changes a share by 10 to 60% of itself, and typically moves a centre by 0.1 eV, or by 0.3 for an early metal's d and 0.7 for a metal's p."}, "notes": ["Our DFT code projects the states on free atoms' orbitals, made orthogonal by Löwdin's method, and our own script averages over energy, so counts and shares are approximate.", "A shell's centre is the mean energy of the middle 80% of its filled states, over all its element's atoms, and its marks are the means around their 10% and 90% points. Its count includes its share of the bonds, so a formally empty shell has one too.", "What a shell has below the lowest energy that is counted, as in the 2s bands of N, O and F, is left out, so its count can be short.", "Energies are from the valence-band top, and states are counted down to −12 eV. A shell may have gaps between its marks, so its centre is a mean and needn't be a level. Weight in a distant band can pull a mark far out, and the centre too.", "The shares of the highest filled and the lowest empty state are means over any states that are degenerate with them. Those within 0.3 eV can differ, since a flatter band nearby can outweigh that state.", "The rest of the states lies in shells that aren't named, such as most elements' outer s, or in no orbital, as between the atoms.", "The remaining notes are on the crystal's structure and ground state.", "In a crystal of molecules, the gap in r²SCAN+rVV10 was typically 35 to 45% narrower than by G₀W₀ in our tests."], "structure": {"cell": {"a": 3.7, "b": 11.009, "c": 11.633, "beta": 94.69}, "sites": [["C", "2a", 0.0393, 0, 0.1014], ["C", "2a", 0.0576, 0.3999, 0.8373], ["C", "2a", 0.0823, 0.5027, 0.0149], ["C", "2a", 0.1479, 0.263, 0.7003], ["C", "2a", 0.2613, 0.3056, 0.8891], ["C", "2a", 0.2857, 0.408, 0.0696], ["C", "2a", 0.3389, 0.9043, 0.6085], ["C", "2a", 0.4023, 0.0627, 0.4765], ["C", "2a", 0.3749, 0.3048, 0.0041], ["C", "2a", 0.4222, 0.8609, 0.7276], ["C", "2a", 0.3948, 0.4281, 0.1898], ["H", "2a", 0.0572, 0.6975, 0.3322], ["H", "2a", 0.0132, 0.5799, 0.0666], ["H", "2a", 0.1134, 0.0697, 0.4514], ["H", "2a", 0.2046, 0.0719, 0.1413], ["H", "2a", 0.3497, 0.2789, 0.6386], ["H", "2a", 0.3164, 0.5164, 0.2207], ["H", "2a", 0.5263, 0.0017, 0.4173], ["H", "2a", 0.463, 0.731, 0.9586], ["H", "2a", 0.5292, 0.1517, 0.4774], ["O", "2a", 0.024, 0.8764, 0.276], ["O", "2a", 0.1766, 0.8455, 0.5323], ["O", "2a", 0.3228, 0.2198, 0.8077], ["O", "2a", 0.4625, 0.0174, 0.5928], ["Cl", "2a", 0.2646, 0.7157, 0.7494]], "relaxed_in": "r²SCAN+rVV10", "starting_structure": "a measured one from the Crystallography Open Database"}, "values": {"filled_shells": {"C 2p": {"electrons_per_atom": 2.6, "centre_eV": -5.83, "lower_mark_eV": -9.9, "upper_mark_eV": -1.7}, "H 1s": {"electrons_per_atom": 0.7, "centre_eV": -6.19, "lower_mark_eV": -9.7, "upper_mark_eV": -3.4}, "O 2p": {"electrons_per_atom": 4.3, "centre_eV": -5.08, "lower_mark_eV": -9.1, "upper_mark_eV": -1.7}, "Cl 3p": {"electrons_per_atom": 5.0, "centre_eV": -3.84, "lower_mark_eV": -7.3, "upper_mark_eV": -2.0}}, "shares_within_0.3_eV_of_the_valence_band_top_percent": {"C 2p": 61, "O 2p": 28, "Cl 3p": 5, "H 1s": 4, "the rest": 1}, "shares_within_0.3_eV_of_the_conduction_band_bottom_percent": {"C 2p": 78, "O 2p": 16, "Cl 3p": 2, "H 1s": 1, "the rest": 3}, "shares_of_the_highest_filled_state_percent": {"C 2p": 63, "O 2p": 27, "Cl 3p": 5, "H 1s": 4, "the rest": 1}, "shares_of_the_lowest_empty_state_percent": {"C 2p": 79, "O 2p": 15, "Cl 3p": 3, "H 1s": 1, "the rest": 3}}, "ground_state": {"method": "r²SCAN+rVV10", "program": "our DFT code", "energy_above_hull_meV_per_atom": 302, "magnetic_order": "none"}, "notes_on_the_results": {"notes": ["The remaining notes are on the crystal's structure and ground state.", "Its volume ends 8% smaller than in the measured structure from which it began. The calculation leaves out thermal and zero-point expansion."]}, "run_times": {"this_property": ["Our DFT code, r²SCAN+rVV10 single point with density of states (50 atoms, 63 k-points, 375-point k-mesh for the density of states): 2.1 min on 16 vCPUs (AMD EPYC)."]}}